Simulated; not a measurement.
{"formula": "TlCoFe2Br8", "space_group": "P1", "property": "Bader charges", "method": {"name": "r²SCAN+U+rVV10 (U = 2.3 eV on Co and 2.5 eV on Fe), with Bader's analysis of the density", "program": "our DFT code", "known_error": "In our tests on over 100 crystals, our DFT code's and VASP's mean charges of an element differed by 0.01 e in the median, and by about 0.3 e at most, in perchlorates, where our DFT code's match a calculation with all the electrons."}, "notes": ["Sites are numbered by element in the order of the structure's list, and are given only where an element's atoms differ by 0.05 e or more.", "A Bader charge is not an oxidation state: in a salt it's usually smaller, and in an alloy it also counts how the atoms share the space.", "Our own script averages the atoms' charges, and gives any maximum of the density on a bond between two like atoms of a non-metal or metalloid to those atoms.", "The values leave out spin–orbit coupling.", "The remaining notes are on the crystal's structure and ground state.", "In our tests on five chlorides and bromides, the gap in r²SCAN with a U was up to 1.5 eV too narrow.", "r²SCAN+U+rVV10 can choose the wrong magnetic order, or give one to a crystal that really has none.", "With a U, an order of the d orbitals can distort a crystal far more than it really does."], "caution": "The crystal's structure or ground state is in some doubt; see the notes after the results.", "values": {"mean_charges_e": {"Tl": 0.73, "Co": 1.14, "Fe": 1.31, "Br": -0.56}, "charges_of_unlike_sites_e": {"Fe1": 1.21, "Fe2": 1.42, "Br1": -0.53, "Br2": -0.58, "Br3": -0.61, "Br4": -0.63, "Br5": -0.5, "Br6": -0.53, "Br7": -0.5, "Br8": -0.61}, "mean_basin_volumes_Å3": {"Tl": 33.9, "Co": 11.7, "Fe": 13.5, "Br": 35.4}}, "structure": {"cell": {"a": 6.427, "b": 6.468, "c": 9.356, "alpha": 83.37, "beta": 84.04, "gamma": 70.02}, "sites": [["Tl", "1a", 0, 0, 0], ["Co", "1a", 0.0162, 0.9589, 0.4781], ["Fe", "1a", 0.3786, 0.3281, 0.2683], ["Fe", "1a", 0.6195, 0.5623, 0.6956], ["Br", "1a", 0.2251, 0.6844, 0.6947], ["Br", "1a", 0.2454, 0.1946, 0.5021], ["Br", "1a", 0.2703, 0.7393, 0.2788], ["Br", "1a", 0.3468, 0.2488, 0.029], ["Br", "1a", 0.7149, 0.6278, 0.9144], ["Br", "1a", 0.7319, 0.1719, 0.6873], ["Br", "1a", 0.7648, 0.7153, 0.4832], ["Br", "1a", 0.7915, 0.2377, 0.2842]], "relaxed_in": "r²SCAN+U+rVV10 (U = 2.3 eV on Co and 2.5 eV on Fe)", "starting_structure": "a calculated one from the Alexandria database"}, "ground_state": {"method": "r²SCAN+U+rVV10", "program": "our DFT code", "energy_above_hull_meV_per_atom": 80, "magnetic_order": "ferrimagnetic", "kind_of_order_is_decided_in_this_method": false}, "notes_on_the_results": {"notes": ["The remaining notes are on the crystal's structure and ground state.", "The crystal's relaxation began in space group C2/m with 12 atoms in the primitive cell, and didn't keep that symmetry.", "The magnetic order is undecided, since the lowest states are too close to rank with confidence."]}, "run_times": {"this_property": ["Our DFT code, r²SCAN+U+rVV10 single point with Bader charges (12 atoms, 120 k-points, spin-polarised): 49 s on 16 vCPUs (AMD EPYC)."]}}